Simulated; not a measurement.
{"formula": "Sn4Se3S", "space_group": "Pm", "property": "surface energy and band edges", "of": {"face": "(0 0 1)", "terminations": ["Sn, with Se at 0.34 Å, Se at 2.72 Å, Sn at 3.08 Å and Sn at 5.84 Å beneath it as cut", "Sn, with S at 0.38 Å beneath it as cut"]}, "method": {"name": "r²SCAN+rVV10 on a slab", "program": "dft"}, "notes": ["The slab's two sides differ, so its energy and stress are their means, and any pair of numbers is in the order of the terminations.", "The slab is bare and stoichiometric. A learned potential (PET-OMat) chose its cut.", "The values leave out spin–orbit coupling."], "caution": "Some of these results are doubtful; see the notes after them.", "structure": {"cell": {"a": 4.559, "b": 4.079, "c": 11.425, "beta": 90.15}, "sites": [["Sn", "1a", 0, 0, 0], ["Sn", "1a", 0.2405, 0, 0.502], ["Sn", "1b", 0.4662, 0.5, 0.2595], ["Sn", "1b", 0.7451, 0.5, 0.7711], ["Se", "1a", 0.3438, 0, 0.7416], ["Se", "1a", 0.8715, 0, 0.2362], ["Se", "1b", 0.8398, 0.5, 0.5332], ["S", "1b", 0.3674, 0.5, 0.0335]], "relaxed_in": "r²SCAN+rVV10", "starting_structure": "a calculated one from the Open Quantum Materials Database", "slab": {"atoms": 16, "thickness_A": 22.9, "surface_cell": {"a": 4.08, "b": 4.56, "gamma": 90.0}}}, "values": {"mean_surface_energy_J_per_m2": null, "ionisation_energy_eV": null, "electron_affinity_eV": null}, "ground_state": {"method": "r²SCAN+rVV10", "program": "dft", "energy_above_hull_meV_per_atom": 3, "magnetic_order": "none"}, "notes_on_the_results": {"notes": ["As cut, the slab has an electric field inside, from a polar cut or from charge that passes between its sides, and it wasn't relaxed. Another termination of this face needn't have one. Such a field tilts a slab's levels, and makes its energy depend on its thickness. So its figures are unreliable, and none is given as a value.", "The cut breaks only long contacts, 10.8 Sn–Sn (3.51 Å) and 5.4 Sn–Se (3.35 Å) per nm², for the two new faces together.", "The remaining notes are on the crystal's structure and ground state.", "At its size, the gap in r²SCAN+rVV10 is typically 20 to 40% too narrow, by our tests, and can be under half the real one."], "on_the_method": {"known_error": "None applies, since it gives no value."}}, "run_times": {"this_property": ["The learned potential PET-OMat, first guess at the structure, which DFT may not use (8 atoms): 15 s on 4 vCPUs (AMD EPYC).", "The learned potential PET-OMat, screening and relaxations of candidate slabs, 4 runs (at most 128 atoms): from 55 s (1 face) to 2.2 min (12 faces) on 16 vCPUs (AMD EPYC), summing to 5.0 min.", "r²SCAN+rVV10 single point, 18 runs: from 12 s (16 atoms, 49 k-points, cell with vacuum) to 1.8 min (40 atoms, 70 k-points, cell with vacuum) on 16 vCPUs (AMD EPYC), summing to 11 min.", "r²SCAN+rVV10 single point, 8 runs: from 15 s (8 atoms, 168 k-points) to 40 s (24 atoms, 8 k-points, cell with vacuum) on 4 vCPUs, summing to 3.7 min.", "r²SCAN+rVV10 relaxation in a fixed cell, 8 runs (12 k-points, cell with vacuum): from 34 s (24 atoms, 7 steps) to 86 s (40 atoms, 8 steps) on 16 vCPUs (AMD EPYC), summing to 7.2 min.", "r²SCAN+rVV10 single point with band energies, 4 runs (40 atoms, bands at 21 k-points, cell with vacuum): from 76 s to 90 s (both of those: 21 k-points) on 16 vCPUs (AMD EPYC), summing to 5.6 min.", "r²SCAN+rVV10 single point with band energies, 2 runs (8 atoms, bands at 1 k-point): 11 s (96 k-points) and 14 s (72 k-points) on 4 vCPUs.", "HSE06 single point with band energies (8 atoms, 72 k-points, bands at 6 k-points): 23 s on 16 vCPUs (AMD EPYC).", "HSE06 single point, 4 runs (24 atoms, 8 k-points, cell with vacuum): 51 to 85 s each on 16 vCPUs (AMD EPYC), summing to 4.9 min.", "Together these used 9.4 vCPU-hours.", "These runs were for 6 cuts of its faces together."]}}